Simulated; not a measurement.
{"series": "Capture at the levels of Sr_Hf in Hf₀.₅Zr₀.₅O₂ in hafnia's polar orthorhombic form, with Hf and Zr in alternate (001) planes", "what_changes": "the charge", "about": "These values are gathered from the members' own records, and the series may have further members that aren't given here. A pair of members is compared in the methods that have both. The methods disagree on it if two put it in opposite orders, each by more than any stated margin, and it's otherwise too close to tell if one is within that margin. Signs are counted likewise. A percentage is null where the mean size is within the margin. Agreement between methods doesn't show that they're right.", "quantities": [{"quantity": "the level above the valence band, in eV", "methods_and_checks": ["DFT, in supercells of 120 to 224 sites, with the screened hybrid HSE06, r²SCAN with 1/ε∞ of exact exchange (DD-r²SCAN), the middle-range hybrid HISS and plain r²SCAN. Each has its own band edges and its own curves, along the line between the two charges' minima. A small v is a vacancy. HSE06's levels passed their lab check, missing 55 measured ones, mostly in Si, Ge and GaN, by 0.13 eV on average (10% of the gap), while HISS's and r²SCAN's failed it. HSE06's differences within a host missed by 0.14 eV, nearly their own mean size, its only three in oxides were about 0.4 eV too shallow, and no gate oxide or silicon nitride was checked."], "members": [{"member": "(+2/+1)", "note": "Its own record has further notes. The search for starts, in HSE06 or r²SCAN, met a state well under its own lowest Sr_Hf(+2), at this charge or another, in which the host had rearranged further or another defect had formed. That state wasn't taken as a start. The search for starts, in HSE06 or r²SCAN, met a state well under its own lowest Sr_Hf(+1), at this charge or another, in which the host had rearranged further or another defect had formed. That state wasn't taken as a start.", "HSE06": 0.61, "DD-r²SCAN": 0.96, "r²SCAN": 0.01}, {"member": "(+1/0)", "note": "Its own record has further notes. The search for starts, in HSE06 or r²SCAN, met a state well under its own lowest Sr_Hf(+1), at this charge or another, in which the host had rearranged further or another defect had formed. That state wasn't taken as a start.", "HSE06": 0.71, "DD-r²SCAN": 1.08, "HISS": 1.21, "r²SCAN": 0.05}, {"member": "(0/-1)", "note": "-1 is never the stable charge. Its own record has further notes.", "HSE06": 1.38, "DD-r²SCAN": 1.54, "HISS": 1.94, "r²SCAN": 0.34}, {"member": "(-1/-2)", "note": "-1 is never the stable charge.", "DD-r²SCAN": 1.4, "HISS": 1.49, "r²SCAN": 0.38}]}, {"quantity": "the mean of the two charges' relaxation energies, in eV", "methods_and_checks": ["DFT, in supercells of 120 to 224 sites, with the screened hybrid HSE06, r²SCAN with 1/ε∞ of exact exchange (DD-r²SCAN), the middle-range hybrid HISS and plain r²SCAN. Each has its own band edges and its own curves, along the line between the two charges' minima. A small v is a vacancy. These missed their lab check: 20 in HSE06, mostly in GaN, were too large by 0.17 eV on average (53% of their mean), as an offset and not a factor, though changes within a host were good to 28%."], "members": [{"member": "(+2/+1)", "note": "Its own record has further notes. HSE06's, DD-r²SCAN's and r²SCAN's rest on an extended curve.", "DD-r²SCAN": 1.39, "HISS": 1.43}, {"member": "(+1/0)", "note": "Its own record has further notes. HSE06's, DD-r²SCAN's and r²SCAN's rest on an extended curve.", "HSE06": 1.32, "DD-r²SCAN": 1.37, "HISS": 1.47}, {"member": "(0/-1)", "note": "-1 is never the stable charge. Its own record has further notes. HSE06's, DD-r²SCAN's, HISS's and r²SCAN's rest on an extended curve. In r²SCAN the relaxation energy of Sr_Hf(0) is from a calculated point that the curves leave out, where the carrier has partly spread.", "HSE06": 3.29, "DD-r²SCAN": 3.34, "HISS": 3.92}, {"member": "(-1/-2)", "note": "-1 is never the stable charge. HSE06's, DD-r²SCAN's and r²SCAN's rest on an extended curve.", "HSE06": 1.45, "DD-r²SCAN": 1.52, "HISS": 1.61, "r²SCAN": 1.16}]}, {"quantity": "the classical barrier to capturing an electron, in eV, where the level is in the gap and the curves give one under 2.5", "methods_and_checks": ["DFT, in supercells of 120 to 224 sites, with the screened hybrid HSE06, r²SCAN with 1/ε∞ of exact exchange (DD-r²SCAN), the middle-range hybrid HISS and plain r²SCAN. Each has its own band edges and its own curves, along the line between the two charges' minima. A small v is a vacancy. These missed their lab check: half of 16 in HSE06 were 0.12 to 2.3 eV where the measured activation energy is under 0.09, so a high one doesn't show that the real capture is slow."], "members": [{"member": "(+2/+1)", "note": "Its own record has further notes. HSE06's, DD-r²SCAN's and HISS's rest on an extended curve."}, {"member": "(+1/0)", "note": "Its own record has further notes."}, {"member": "(0/-1)", "note": "-1 is never the stable charge. Its own record has further notes. HSE06's and HISS's rest on an extended curve.", "HSE06": 0.0, "HISS": 0.01}, {"member": "(-1/-2)", "note": "-1 is never the stable charge."}]}, {"quantity": "the classical barrier to capturing a hole, in eV, where the level is in the gap and the curves give one under 2.5", "methods_and_checks": ["DFT, in supercells of 120 to 224 sites, with the screened hybrid HSE06, r²SCAN with 1/ε∞ of exact exchange (DD-r²SCAN), the middle-range hybrid HISS and plain r²SCAN. Each has its own band edges and its own curves, along the line between the two charges' minima. A small v is a vacancy. These missed their lab check: half of 16 in HSE06 were 0.12 to 2.3 eV where the measured activation energy is under 0.09, so a high one doesn't show that the real capture is slow."], "members": [{"member": "(+2/+1)", "note": "Its own record has further notes. HSE06's, DD-r²SCAN's and r²SCAN's rest on an extended curve.", "HSE06": 0.09, "DD-r²SCAN": 0.02, "HISS": 0.02}, {"member": "(+1/0)", "note": "Its own record has further notes. HSE06's, DD-r²SCAN's and r²SCAN's rest on an extended curve.", "HSE06": 0.05, "DD-r²SCAN": 0.01, "HISS": 0.01}, {"member": "(0/-1)", "note": "-1 is never the stable charge. Its own record has further notes."}, {"member": "(-1/-2)", "note": "-1 is never the stable charge. HSE06's, DD-r²SCAN's and r²SCAN's rest on an extended curve.", "HSE06": 0.01, "DD-r²SCAN": 0.0, "HISS": 0.0, "r²SCAN": 0.09}]}]}